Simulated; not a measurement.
{"formula": "CaRhIr2B2", "space_group": "Cmmm", "property": "Mössbauer parameters", "of": {"nucleus": "193Ir"}, "method": {"name": "r²SCAN", "program": "dft", "known_error": "These runs use's own PAW data, which differ from the ground state's."}, "notes": ["Spin–orbit coupling is left out, which can move the gradients at and beside Ir. In our tests it moved some heavy elements' by next to nothing, and Bi's in Bi₂Se₃ by over half.", "Where the asymmetry is near 1, the signs and Vzz's axis say little."], "structure": {"cell": {"a": 5.606, "b": 9.66, "c": 2.92}, "sites": [["Ca", "2a", 0, 0, 0], ["Rh", "2c", 0.5, 0, 0.5], ["Ir", "4f", 0.25, 0.25, 0.5], ["B", "4i", 0, 0.3325, 0]], "relaxed_in": "r²SCAN", "starting_structure": "a guess, made by putting other elements into another crystal's structure, and relaxing or resizing it with learned potentials"}, "values": {"sites": {"Ir": {"isomer_shift_mm_per_s": -0.09, "quadrupole_splitting_mm_per_s": 1.38, "Vzz_1e21_V_per_m2": 7.93, "asymmetry": 0.89, "Vzz_axis": "at 88° to its shortest bond (to B)"}}}, "ground_state": {"method": "r²SCAN", "program": "dft", "energy_above_hull_meV_per_atom": 14, "magnetic_order": "none"}, "notes_on_the_results": {"notes": ["The parameters are for atoms at rest. Velocities are for the γ ray of 73 keV. The splitting has the sign of eQVzz, for the ground level's tabulated quadrupole moment Q of +751 mb (Stone, IAEA, INDC(NDS)-0833, 2021).", "By Löwdin's projections in the DFT code, Ir's d orbitals hold 7.89 electrons, and dxy + dx²−y² − (dxz + dyz)/2 − dz² is −0.49, with z along the axis of Vzz. These counts move charge from anions to cations, so they compare only between sites with like neighbours, and to about 0.03 electron. A positive imbalance makes Vzz more positive, but uneven p orbitals, which aren't counted, often outweigh it.", "The isomer shift is against Ir metal, from the density at the nucleus by a straight line that is fitted to the measured shifts of 7 sites. So few sites make the known error itself unsure, and five of them are complex ions, which we calculated in salts of our own choice."]}, "run_times": {"this_property": ["r²SCAN single point with electric field gradients (6 atoms, 4,800 k-points): 98 s on 4 vCPUs (Intel Xeon).", "r²SCAN single point with electric field gradients on a coarser k-mesh as a check (6 atoms, 2,304 k-points): 26 s on 4 vCPUs (Intel Xeon).", "r²SCAN single point (6 atoms, 1,080 k-points): 20 s on 4 vCPUs (AMD EPYC).", "Together these used 9.6 vCPU-minutes."]}}